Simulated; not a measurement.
{"formula": "K3CrPu2Se6", "space_group": "C2/m", "property": "Bader charges", "method": {"name": "r²SCAN+rVV10, with Bader's analysis of the density", "program": "our DFT code", "known_error": "In our tests on over 100 crystals, our DFT code's and VASP's mean charges of an element differed by 0.01 e in the median, and by about 0.3 e at most, in perchlorates, where our DFT code's match a calculation with all the electrons."}, "notes": ["A Bader charge is not an oxidation state: in a salt it's usually smaller, and in an alloy it also counts how the atoms share the space.", "Our own script averages the atoms' charges, and gives any maximum of the density on a bond between two like atoms of a non-metal or metalloid to those atoms.", "The values leave out spin–orbit coupling.", "The remaining notes are on the crystal's structure and ground state.", "A partly filled 5f shell has several states in r²SCAN, and a calculation can end in one that is up to 0.1 eV per atom above the lowest, with another gap and another ranking of the magnetic orders.", "r²SCAN puts the filled 5f levels of plutonium too high and the empty ones too low, so the real gap may be much wider than r²SCAN's.", "r²SCAN+rVV10 can choose the wrong magnetic order, or give one to a crystal that really has none."], "caution": "The crystal's structure or ground state is in some doubt; see the notes after the results.", "structure": {"cell": {"a": 7.119, "b": 12.531, "c": 7.873, "beta": 107.98}, "sites": [["K", "2a", 0, 0, 0], ["K", "4g", 0, 0.3268, 0], ["Cr", "2d", 0, 0.5, 0.5], ["Pu", "4h", 0, 0.1651, 0.5], ["Se", "4i", 0.2621, 0, 0.7033], ["Se", "8j", 0.2186, 0.3476, 0.6987]], "relaxed_in": "r²SCAN+rVV10", "starting_structure": "a calculated one from the Alexandria database"}, "values": {"mean_charges_e": {"K": 0.79, "Cr": 1.3, "Pu": 1.72, "Se": -1.19}, "mean_basin_volumes_Å3": {"K": 21.4, "Cr": 11.8, "Pu": 21.6, "Se": 35.8}}, "ground_state": {"method": "r²SCAN+rVV10", "program": "our DFT code", "energy_above_hull_meV_per_atom": 49, "magnetic_order": "ferromagnetic"}, "notes_on_the_results": {"notes": ["The remaining notes are on the crystal's structure and ground state.", "The ground state's moments on plutonium are the spins alone, without the orbital moments that spin–orbit coupling brings. The real moments on plutonium, and their order, may be quite different, or they may vanish.", "A further run with spin–orbit coupling ended with markedly other moments than the ground state's, which may or may not be the coupling's doing."]}, "run_times": {"this_property": ["Our DFT code, r²SCAN+rVV10 single point with Bader charges (12 atoms, 192 k-points, spin-polarised): 2.2 min on 16 vCPUs (Intel Xeon)."]}}